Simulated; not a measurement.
{"formula": "Ga2Te5", "space_group": "Cc", "property": "one free layer's structure and bands, and the energy to peel it off the crystal", "method": {"name": "r²SCAN+rVV10, with HSE06 for the gap that is marked so", "program": "dft", "known_error": "In our tests its exfoliation energies lay within the wide scatter of measurements for three crystals and 35% under the one measurement for a fourth, the gaps of 11 monolayers were on average a fifth narrower than tunnelling spectra give on a substrate (which itself narrows them), and the ionisation energies of three dichalcogenides were within 0.15 eV of the usual values on a substrate, so that with the narrow gaps their affinities came out 0.4 to 0.6 eV too large, while wide-gap BN's ionisation energy was 1.5 eV too small. Those tests were all without HSE06."}, "notes": ["Here k is in the reciprocal vectors of the layer's cell.", "The layer's other figures leave out spin–orbit coupling.", "The shortest contact between the crystal's layers is Te–Te.", "The layer was relaxed with about 14 Å of vacuum between its images, keeping its symmetry, and wasn't tested for distortions or unstable vibrations. Its cell is converged to about 0.3% by its stress, with any steps made between relaxations in fixed cells.", "The space group and the ground state are the bulk crystal's, as are the sizes of the errors in the later notes, though their warnings about the method hold for the layer too.", "The remaining notes are on the crystal's structure and ground state.", "Without spin–orbit coupling, a narrow gap in r²SCAN+rVV10 of a compound of Sb, Te, Hg or Tl can be too wide as well as too narrow."], "caution": "Some of these results are doubtful; see the notes after them.", "structure": {"free_layer": {"layer_group_in_its_standard_setting": "c2/m11", "cell": {"a": 4.152, "b": 8.298, "gamma": 104.49}, "columns": ["element", "x", "y", "height_Å"], "atoms": [["Ga", 0.1954, 0.3907, -1.057], ["Ga", 0.8046, 0.6093, 1.057], ["Te", 0.0482, 0.0964, -2.042], ["Te", 0.7941, 0.5883, -1.624], ["Te", 0.5, 0.0, 0.0], ["Te", 0.2059, 0.4117, 1.624], ["Te", 0.9518, 0.9036, 2.042]], "relaxed_in": "r²SCAN+rVV10"}, "bulk_crystal": {"cell": {"a": 4.163, "b": 16.073, "c": 13.542, "beta": 90.15}, "sites": [["Ga", "4a", 0, 0.0042, 0], ["Ga", "4a", 0.0011, 0.3869, 0.6572], ["Te", "4a", 0.0011, 0.3083, 0.0809], ["Te", "4a", 0.001, 0.2391, 0.731], ["Te", "4a", 0.0014, 0.0139, 0.1981], ["Te", "4a", 0.4987, 0.3558, 0.9294], ["Te", "4a", 0.4996, 0.1031, 0.9584]], "relaxed_in": "r²SCAN+rVV10", "starting_structure": "a calculated one from the Open Quantum Materials Database"}}, "values": {"exfoliation_energy_meV_per_Å2": 18.2, "exfoliation_energy_meV_per_atom": 87, "layer_band_gap_eV": 1.15, "layer_gap_is_direct": true, "layer_valence_top_at": "k = (0, 0.5)", "layer_conduction_bottom_at": "k = (0, 0.5)", "layer_band_gap_hse06_eV": 1.53, "layer_band_gap_with_spin_orbit_eV": 1.14, "layer_ionisation_energy_eV": 5.14, "layer_electron_affinity_eV": 3.99, "layer_magnetic_order": "none", "layer_thickness_between_outermost_nuclei_Å": 4.08, "layer_strain_when_freed_percent": {"least": -0.3, "greatest": 0.0}, "layer_spacing_in_the_crystal_Å": 6.77, "shortest_contact_between_layers_Å": 3.77}, "ground_state": {"method": "r²SCAN+rVV10", "program": "dft", "energy_above_hull_meV_per_atom": 8, "magnetic_order": "none"}, "notes_on_the_results": {"notes": ["Where the edges lie is less sure than the gap, since other valleys may come close.", "In HSE06, by the DFT code, at the same positions and without spin–orbit coupling, the layer's gap is 1.53 eV, direct or nearly so. The crystal's gap in HSE06 is 1.24 eV.", "In the DFT code's r²SCAN+rVV10, the layer's gap is 1.14 eV with spin–orbit coupling and 1.15 eV without.", "The remaining notes are on the crystal's structure and ground state.", "The crystal's structure is within 0.1 Å of space group Cmc2_1.", "The crystal lies 8 meV per atom above another structure of this formula, one from the Materials Project in space group I4/m."]}, "run_times": {"this_property": ["r²SCAN+rVV10 single point, 3 runs (14 atoms, 96 k-points): 17 to 21 s each on 16 vCPUs (AMD EPYC), summing to 57 s.", "r²SCAN+rVV10 single point, 3 runs (7 atoms, cell with vacuum): from 11 s (18 k-points) to 23 s (32 k-points) on 4 vCPUs (AMD EPYC), summing to 45 s.", "r²SCAN+rVV10 relaxation in a fixed cell, 4 runs (7 atoms, 32 k-points, cell with vacuum): from 11 s (5 steps) to 19 s (4 steps) on 16 vCPUs (AMD EPYC), summing to 55 s.", "r²SCAN+rVV10 single point with band energies, 2 runs (7 atoms, 18 k-points, bands at 36 k-points, cell with vacuum): 8 s each on 16 vCPUs (AMD EPYC).", "r²SCAN+rVV10 single point with band energies, 9 runs (7 atoms, 18 k-points, cell with vacuum): from 13 s (bands at 16 k-points) to 21 s (bands at 28 k-points) on 4 vCPUs (AMD EPYC), summing to 2.5 min.", "HSE06 single point with band energies, 2 runs: 27 s (7 atoms, 20 k-points, bands at 5 k-points) and 68 s (14 atoms, 45 k-points, bands at 7 k-points) on 32 vCPUs (AMD EPYC).", "r²SCAN+rVV10+SOC single point with band energies (7 atoms, 15 k-points, bands at 12 k-points, cell with vacuum): 15 s on 16 vCPUs (AMD EPYC).", "Together these used 1.7 vCPU-hours."]}}